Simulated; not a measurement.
{"formula": "RhIrBi6", "space_group": "C2/m", "property": "plasma frequency and Fermi velocity", "method": {"name": "r²SCAN+rVV10", "program": "The DFT code and BoltzTraP2 26.3.1", "known_error": "In our tests on 28 metals, its plasma frequencies missed the measured ones by 13% in the median and were mostly too high, most of all in the magnets Fe and FeSn, at 1.7 and 2.6 times the measured."}, "notes": ["BoltzTraP2 interpolated the bands from 7811 irreducible k-points. The sums over the Fermi surface are at 300 K, without spin–orbit coupling. The plasma frequency is Drude's, unscreened. All electrons are taken to have one mean free path λ, which isn't calculated. Correlations that make electrons heavier are left out."], "caution": "Some of these results are doubtful; see the notes after them.", "values": {"plasma_frequency_eV": 1.01, "rms_fermi_velocity_1e5_m_per_s": 4.42, "resistivity_times_mean_free_path_1e-16_ohm_m2": 237, "lowest_plasma_frequency_eV": 0.99, "highest_plasma_frequency_eV": 1.05, "resistivity_times_mean_free_path_along_best_axis_1e-16_ohm_m2": 230, "resistivity_times_mean_free_path_along_worst_axis_1e-16_ohm_m2": 243}, "structure": {"cell": {"a": 13.665, "b": 9.667, "c": 9.67, "beta": 134.97}, "sites": [["Rh", "4e", 0.25, 0.25, 0], ["Ir", "4f", 0.25, 0.25, 0.5], ["Bi", "4i", 0.1559, 0, 0.4924], ["Bi", "4i", 0.1577, 0, 0.8218], ["Bi", "8j", 0.0005, 0.3361, 0.8436], ["Bi", "8j", 0.164, 0.3431, 0.6647]], "relaxed_in": "r²SCAN+rVV10", "starting_structure": "a calculated one from the Alexandria database"}, "ground_state": {"method": "r²SCAN+rVV10", "program": "dft", "energy_above_hull_meV_per_atom": 0, "magnetic_order": "none"}, "notes_on_the_results": {"notes": ["The plasma frequency is 1.05 eV at 7° from a and 0.99 across that direction, with a root mean square of 1.01. On their own k-mesh, these sums have 0.056 states per eV and atom at the Fermi level.", "The resistivity times λ is 230 × 10⁻¹⁶ Ω m² at 10° from a, 237 at 10° from the normal to the ab plane and 243 along b, with a harmonic mean of 237.", "In this method it has few carriers, whose number rests on a slight overlap of the bands, so these figures are only rough.", "The remaining notes are on the crystal's structure and ground state.", "Spin–orbit coupling takes the ground state's density of states at the Fermi level from 0.05 to 0.09 per eV per atom."]}, "run_times": {"this_property": ["r²SCAN+rVV10 single point with band energies, 20 runs (16 atoms, 105 k-points): from 23 s (bands at 55 k-points) to 4.2 min (bands at 1,025 k-points) on 16 vCPUs, summing to 41 min.", "BoltzTraP2, band interpolation and Boltzmann transport, 5 runs (16 atoms, 6 bands): from 2 s (55 irreducible k-points) to 48 s (2,796 irreducible k-points) on 4 vCPUs (AMD EPYC), summing to 63 s.", "BoltzTraP2, band interpolation and Boltzmann transport (16 atoms, 6 bands, 7,811 irreducible k-points): 2.5 min on 32 vCPUs (AMD EPYC).", "Together these used 12 vCPU-hours."]}}